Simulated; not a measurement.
{"material": "amorphous La₉₂Hf₈ oxynitride with 8% N", "nominal_atomic_percent": {"Hf": 3.22, "La": 37.09, "N": 4.78, "O": 54.91}, "how_its_cells_were_made": "The learned potential PET-MAD-S 1.6 cooled 6 melts of about 99 atoms (starting temperature 3800 to 4300 K) at 89 to 760 K/ps, with its pressure corrected to DFT's, to 45% of their starting temperature, and then to 300 K in a few ps. VASP, in r²SCAN+rVV10 without spin, then relaxed each glass's atoms and volume at 0 K. Springs kept the hot anions from pairing. So fast a quench leaves more disorder than a real glass has, and the composition may really crystallise or unmix.", "cell": "Number 5 of 6. One cell's values scatter about the glass's.", "atoms_in_the_cell": {"Hf": 3, "La": 37, "N": 5, "O": 54}, "structure": {"method": "A learned potential's quench, last relaxed in r²SCAN+rVV10 by our DFT code.", "cubic_cell_side_angstrom": 12.076, "positions_angstrom": {"Hf": [[2.35, 6.55, 1.87], [3.02, 5.85, 4.89], [1.06, 0.6, 8.83]], "La": [[10.98, 3.52, 9.98], [6.62, 5.92, 4.78], [7.46, 11.25, 5.31], [5.13, 5.18, 11.93], [4.84, 9.08, 5.86], [11.36, 6.64, 3.06], [5.21, 11.99, 2.39], [10.74, 7.69, 11.57], [8.57, 1.68, 3.04], [7.46, 9.17, 8.22], [5.09, 8.4, 2.32], [1.13, 9.13, 4.74], [1.54, 0.08, 2.37], [8.36, 5.29, 1.86], [2.81, 0.34, 5.85], [2.57, 3.38, 7.74], [9.58, 8.13, 5.66], [10.98, 12.03, 11.39], [7.32, 2.34, 11.67], [11.89, 6.27, 7.76], [11.47, 3.04, 1.73], [10.4, 10.49, 2.34], [8.63, 0.59, 8.55], [11.04, 0.53, 5.74], [9.8, 4.29, 5.35], [4.98, 8.45, 10.66], [1.86, 9.5, 12.02], [4.86, 6.05, 8.05], [10.92, 9.82, 8.51], [1.62, 5.92, 10.81], [6.23, 2.62, 5.84], [8.34, 5.61, 9.05], [2.27, 2.83, 11.41], [4.73, 11.97, 9.01], [7.57, 10.8, 11.64], [2.16, 9.24, 8.39], [3.56, 3.29, 2.64]], "N": [[0.67, 7.81, 9.81], [3.8, 5.19, 9.98], [0.72, 7.29, 1.02], [1.17, 1.64, 7.0], [2.88, 7.59, 3.63]], "O": [[11.09, 0.21, 8.2], [3.64, 7.56, 0.55], [9.67, 9.98, 0.22], [3.39, 10.02, 10.34], [2.96, 4.88, 0.83], [0.51, 10.88, 9.97], [5.68, 10.2, 3.81], [4.65, 6.78, 5.71], [7.68, 3.77, 4.15], [2.78, 10.0, 5.96], [6.46, 1.0, 4.07], [1.87, 5.05, 3.33], [7.26, 0.46, 1.19], [3.22, 10.74, 1.62], [6.76, 4.84, 6.99], [2.52, 11.51, 8.08], [9.43, 1.7, 10.49], [4.32, 4.29, 4.7], [2.16, 5.66, 6.66], [9.78, 6.99, 1.39], [5.0, 2.94, 0.69], [9.23, 10.45, 6.8], [10.12, 4.49, 7.79], [0.34, 1.6, 10.54], [10.83, 0.79, 1.6], [8.15, 1.35, 6.41], [8.78, 6.44, 4.24], [1.72, 2.2, 1.51], [10.43, 4.64, 2.98], [0.14, 8.75, 6.82], [3.43, 1.07, 3.53], [6.1, 9.35, 0.55], [0.89, 4.44, 9.08], [6.69, 0.85, 9.95], [6.19, 10.16, 9.88], [0.29, 10.71, 0.99], [10.97, 8.86, 3.88], [2.81, 1.67, 9.51], [0.23, 4.05, 11.87], [7.27, 4.63, 11.13], [5.93, 10.94, 7.15], [10.56, 2.28, 4.43], [4.29, 8.3, 8.15], [8.93, 3.13, 1.2], [6.1, 6.24, 2.31], [4.35, 1.78, 6.98], [11.22, 6.24, 5.52], [9.33, 11.68, 4.0], [9.53, 7.69, 8.1], [7.18, 8.37, 5.93], [10.22, 5.79, 10.41], [6.61, 7.18, 9.33], [0.68, 11.49, 4.48], [9.02, 10.6, 9.66]]}}, "density": {"method": "The volume that VASP's r²SCAN+rVV10 gave after the learned potential's quench.", "known_error": "It was 4% from the measured density (root mean square) in 45 oxide glasses and dense films.", "g_per_cm3": 6.23}, "thermal_conductivity": {"method": "Calculated by the harmonic theory of Allen and Feldman, in r²SCAN+rVV10 without spin, by our plane-wave PAW DFT code. That relaxed the cell's atoms again at its volume, to 0.003 eV/Å, and found its force constants by perturbation theory, at 500 eV and Γ. They were interpolated to 4×4×4 wavevectors, with the long-ranged forces of the Born charges. A mode's diffusivity sums its couplings to the others by the heat flux, and we gave that sum's delta function a Gaussian's standard deviation of 0.78 meV, which is four spacings of the lower half of the modes. The modes have Bose–Einstein statistics, and the structure is frozen at every temperature. Anharmonicity, the long free paths of sound waves, any electrons' heat and a film's interfaces are left out.", "known_error": "It usually reads low, and it failed its check on films. For about 55 bulk oxide glasses at room temperature, it gave a median 0.8 of the measured value, and 0.65 to 1.1 for eight in ten. About a quarter of those were measured as diffusivities, which we multiplied by our own heat capacities. For 19 oxide and nitride films the median was 0.8 too, but that range was 0.5 to 1.6, and it predicted the changes between one laboratory's films no better than assuming none. In–Zn and In–Ga–Zn oxides read 0.45 to 0.75, and no oxide of Hf or Zr could be checked. Other temperatures are nearly unchecked, and the cold values can be much lower still, as Si₃N₄'s was at 100 K.", "cautions": ["Some of these results are doubtful; see the notes after them."], "at_300_k_w_per_m_k": 0.683, "along_x_y_and_z_at_300_k_w_per_m_k": [0.67, 0.68, 0.698], "by_temperature_w_per_m_k": {"100 K": 0.417, "150 K": 0.534, "200 K": 0.607, "250 K": 0.653, "300 K": 0.683, "400 K": 0.717, "500 K": 0.734, "600 K": 0.745}, "notes_on_the_results": {"cautions": ["In this cell, some interpolated modes away from Γ are imaginary, and are left out."]}}, "dielectric_response": {"method": "Perturbation theory in r²SCAN+rVV10 by our DFT code, on a shifted 2×2×2 mesh, with the ions' part from the harmonic modes at Γ. One soft mode can dominate that part in a cell.", "known_error": "These weren't themselves checked against measurements. In 356 oxide cells both constants were a median 2% above those of a method in VASP, whose static constant erred by about 25% against measured oxides. That one was 1.6 to 1.8 times too high for five of nine films with much La or Zr, and only 0.4 to 0.6 of the four highest measured constants, those of Nb₂O₅, SrTa₂O₆, LaLuO₃ and a bismuth borate.", "electronic_dielectric_constant": 4.45, "static_dielectric_constant": 25.0, "mean_born_charges_e": {"Hf": 3.93, "La": 4.01, "N": -3.15, "O": -2.68}}, "notes_on_the_results": {"remarks": ["3 of the 6 melts showed Bragg peaks at first, and ended amorphous only when cooled again, faster."]}, "run_times": ["r²SCAN+rVV10 relaxation, perturbation theory with a field and Allen–Feldman sums in our DFT code (99 atoms): 1,007 s on 16 vCPUs (AMD EPYC)."]}